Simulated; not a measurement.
{"formula": "Cs3Er2I9", "space_group": "P6_3/mmc", "property": "electronic permittivity and Born charges", "method": {"name": "HSE06 perturbation theory, with the ions held, on the structure from r²SCAN+rVV10", "program": "our DFT code", "known_error": "In our tests of HSE06 on 19 crystals without moments, the electronic permittivity was typically 2% from the measured one, and at worst 35% too low, but no tested crystal had 4f in the core."}, "notes": ["The indices and the reflectance, at normal incidence, hold well below the gap and above the vibrations, and the polarisability is by Clausius and Mossotti's relation. A single permittivity is a mean over directions, and the single index and the reflectance follow from the mean electronic permittivity. The principal indices are listed lowest first, and the birefringence is their spread.", "Tensors have x along a and y in the plane of a and b, and a Born tensor is that of the atom at its site's listed position, with a row for each direction of the field. An element's sites are numbered in the structure's order.", "The structure's stability wasn't tested in HSE06.", "The values leave out spin–orbit coupling.", "The remaining notes are on the crystal's structure and ground state.", "Er is calculated as trivalent, with its 4f electrons held in the core, so their moment and levels are left out. Its PAW file is pslibrary's, regenerated with an added f projector that was set by agreement with VASP.", "The gap in r²SCAN+rVV10 is usually too narrow, but the 4f levels that are left out, above all Pr's and Tb's, can really lie inside a wide gap, and make the real one narrower still.", "With spin–orbit coupling a gap in r²SCAN+rVV10 is usually too narrow, so it needn't be nearer the real one than the gap without.", "The ground state's values with spin–orbit coupling are our DFT code's without it, plus the changes that VASP finds in r²SCAN, since our DFT code can't add it with our PAW files that hold 4f electrons in the core."], "caution": "Some of these results are doubtful; see the notes after them.", "structure": {"cell": {"a": 8.324, "c": 20.943}, "sites": [["Cs", "2b", 0, 0, 0.25], ["Cs", "4f", "1/3", "2/3", 0.0716], ["Er", "4f", "1/3", "2/3", 0.6553], ["I", "6h", 0.5015, 0.003, 0.25], ["I", "12k", 0.1623, 0.3246, 0.5837]], "relaxed_in": "r²SCAN+rVV10", "starting_structure": "a measured one from the Crystallography Open Database"}, "values": {"electronic_permittivity": 3.52, "refractive_index": 1.88, "principal_refractive_indices": [1.871, 1.871, 1.883], "birefringence": 0.012, "reflectance_below_the_gap": 0.093, "electronic_polarisability_Å3_per_formula_unit": 68.4, "electronic_permittivity_tensor": [[3.5, 0, 0], [0, 3.5, 0], [0, 0, 3.55]], "born_charges_e": [{"site": "Cs1", "mean": 1.37, "tensor": [[1.42, 0, 0], [0, 1.42, 0], [0, 0, 1.26]]}, {"site": "Cs2", "mean": 1.4, "tensor": [[1.39, 0, 0], [0, 1.39, 0], [0, 0, 1.42]]}, {"site": "Er", "mean": 3.15, "tensor": [[3.01, 0, 0], [0, 3.01, 0], [0, 0, 3.45]]}, {"site": "I1", "mean": -1.2, "tensor": [[-0.7, 0, 0], [0, -1.51, 0], [0, 0, -1.38]]}, {"site": "I2", "mean": -1.15, "tensor": [[-0.8, 0, 0], [0, -1.5, -0.38], [0, -0.42, -1.14]]}]}, "ground_state": {"method": "r²SCAN+rVV10", "program": "our DFT code", "energy_above_hull_meV_per_atom": 0, "magnetic_order_without_4f_moments": "none"}, "notes_on_the_results": {"notes": ["The field's k-mesh was a little too coarse. So HSE06's response is corrected by two thirds of the change that r²SCAN shows from that mesh to a converged one, since HSE06's electronic permittivity changed by about that share in our tests. Uncorrected, the mean electronic permittivity is 3.48.", "The remaining notes are on the crystal's structure and ground state.", "The ground state's band edges weren't searched for again with spin–orbit coupling, so its gap with that may be too wide."]}, "run_times": {"this_property": ["Our DFT code, HSE06 single point (28 atoms, 4 k-points): 14 min on 16 vCPUs (Intel Xeon).", "Our DFT code, HSE06 DFPT permittivity and Born charges with their ground state (28 atoms, 4 k-points): 34 min on 32 vCPUs (Intel Xeon).", "Our DFT code, r²SCAN DFPT permittivity and Born charges with their ground state, 2 runs (28 atoms): 5.4 min (4 k-points) and 11 min (18 k-points, 32-point k-mesh for the field's response in a reduced basis) on 16 vCPUs.", "Together these used 26 vCPU-hours."]}}